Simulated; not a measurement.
{"formula": "Mo3Rh3Pt2", "space_group": "Pmmm", "property": "electric field gradients and quadrupole couplings", "method": {"name": "r²SCAN", "program": "dft", "known_error": "In our tests on 74 crystals, 83 quadrupole couplings of various elements lay typically 10% from the measured ones, and within 25% four times in five, though small ones can be far off."}, "notes": ["Spin–orbit coupling is left out, which can move the gradients at and beside Pt. In our tests it moved some heavy elements' by next to nothing, and Bi's in Bi₂Se₃ by over half."], "caution": "Some of these results are doubtful; see the notes after them.", "values": {"sites": null}, "structure": {"cell": {"a": 3.859, "b": 3.981, "c": 7.611}, "sites": [["Mo", "1a", 0, 0, 0], ["Mo", "2s", 0.5, 0, 0.2477], ["Rh", "1c", 0, 0, 0.5], ["Rh", "1f", 0.5, 0.5, 0], ["Rh", "1h", 0.5, 0.5, 0.5], ["Pt", "2r", 0, 0.5, 0.25]], "relaxed_in": "r²SCAN", "starting_structure": "a calculated one from the Alexandria database"}, "ground_state": {"method": "r²SCAN", "program": "dft", "energy_above_hull_meV_per_atom": 63, "magnetic_order": "none"}, "notes_on_the_results": {"notes": ["The gradients are for atoms at rest. Vzz is the tensor's principal value of largest size, in 10²¹ V/m², and η its asymmetry. A site's number counts its element's sites in the structure's order. None is given as a value, since a gradient at Pt didn't settle.", "The gradient at Pt didn't settle, since its Vzz of about −0.15 changes by 0.14 on a coarser mesh of k-points.", "Vzz at other sites: Mo1 −2.39, Mo2 +1.04, Rh1 −2.35, Rh2 −1.51, Rh3 −1.37.", "At another element's site that isn't called unsure, a coarser mesh of k-points may change the gradient by up to a quarter, or by 0.04 × 10²¹ V/m² where it is small."]}, "run_times": {"this_property": ["r²SCAN single point with electric field gradients, 2 runs (8 atoms, 800 eV cutoff): 22 s (1,568 k-points) and 69 s (3,360 k-points) on 16 vCPUs."]}}